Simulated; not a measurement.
{"formula": "ZrAgB", "space_group": "P-3m1", "property": "orbital make-up of the electronic states", "method": {"name": "r²SCAN, with Löwdin's projections of the states", "program": "our DFT code", "known_error": "In our tests on 61 crystals, our DFT code and VASP agreed within 0.05 eV on a centre and 1 point on a share nine times in ten, but another choice of orbitals often changes a share by 10 to 60% of itself, and typically moves a centre by 0.1 eV, or by 0.3 for an early metal's d and 0.7 for a metal's p."}, "notes": ["Our DFT code projects the states on free atoms' orbitals, made orthogonal by Löwdin's method, and our own script averages over energy, so counts and shares are approximate.", "A shell's centre is the mean energy of the middle 80% of its filled states, over all its element's atoms, and its marks are the means around their 10% and 90% points. Its count includes its share of the bonds, so a formally empty shell has one too.", "Energies are from the Fermi level, and states are counted down to −12 eV, or −17 for Zr 4d and B 2p. A shell may have gaps between its marks, so its centre is a mean and needn't be a level. Weight in a distant band can pull a mark far out, and the centre too.", "Densities of states are of both spins, and are converged to about 5%, except beside narrow peaks and in dips. Those at the Fermi level are averaged over about 0.1 eV, so beside a steep edge they take in its tail.", "The rest of the states lies in shells that aren't named, such as most elements' outer s, or in no orbital, as between the atoms. Most metals' empty p shells aren't projected on, so their neighbours' counts and shares take in part of that weight."], "values": {"filled_shells": {"Zr 4d": {"electrons_per_atom": 3.0, "centre_eV": -2.53, "lower_mark_eV": -6.9, "upper_mark_eV": -0.5}, "Ag 4d": {"electrons_per_atom": 9.8, "centre_eV": -4.88, "lower_mark_eV": -5.9, "upper_mark_eV": -3.9}, "B 2p": {"electrons_per_atom": 2.5, "centre_eV": -4.66, "lower_mark_eV": -9.0, "upper_mark_eV": -2.0}}, "states_at_the_fermi_level_per_eV_per_atom": 0.38, "mean_states_per_eV_per_atom_in_ranges_from_the_fermi_level": {"−1.5 to 0 eV": 0.4, "−0.3 to 0 eV": 0.26, "0 to 0.3 eV": 0.53, "0 to 1.5 eV": 0.44}, "shares_at_the_fermi_level_percent": {"Zr 4d": 61, "B 2p": 6, "Ag 4d": 3, "the rest": 30}, "states_at_the_fermi_level_per_eV_per_atom_of_its_element": {"Zr 4d": 0.7, "Ag 4d": 0.035, "B 2p": 0.074}}, "structure": {"cell": {"a": 3.18, "c": 10.374}, "sites": [["Zr", "2c", 0, 0, 0.1646], ["Ag", "2d", "1/3", "2/3", 0.394], ["B", "2d", "1/3", "2/3", 0.9992]], "relaxed_in": "r²SCAN", "starting_structure": "a calculated one from the Alexandria database"}, "ground_state": {"method": "r²SCAN", "program": "our DFT code", "energy_above_hull_meV_per_atom": 79, "magnetic_order": "none"}, "notes_on_the_results": {"notes": ["Within 1.5 eV of the Fermi level the density of states, per eV and atom and averaged over about 0.1 eV, is highest (0.60) at +1.30 eV. Within 1.5 eV of the Fermi level it is lowest (0.16) at +0.80 eV."]}, "run_times": {"this_property": ["Our DFT code, r²SCAN single point with density of states (6 atoms, 676 k-points, 4,032-point k-mesh for the density of states): 6 s on 16 vCPUs (AMD EPYC)."]}}